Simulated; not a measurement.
{"formula": "K3NpSn2Se6", "space_group": "C2/m", "property": "magnetic ground state among collinear orders", "method": {"name": "r²SCAN+rVV10", "program": "dft", "known_error": "On compounds of Ce, Yb and the actinides in our tests, it told rightly whether a magnet has a net moment or is an antiferromagnet in 29 of 41, and gave moments to 30 of 43 that have no magnetic order."}, "notes": ["The moments are spins alone, and a site's is that within a sphere whose radius is about 0.4 of its atom's shortest bond.", "A label such as Se1 counts that element's sites, in the structure's order.", "The values with spin–orbit coupling rest on a further run, with no atom moved and the spins started along c. All the others leave it out. A small change in an actinide's spin doesn't show that the coupling matters little.", "A partly filled 5f shell has several states in r²SCAN, and a calculation can end in one that is up to 0.1 eV per atom above the lowest, with another gap and another ranking of the magnetic orders.", "The moments on neptunium are the spins alone, without the orbital moment, which opposes the spin and is usually as large or larger. The real moments on neptunium, and their order, may be quite different, or they may vanish.", "r²SCAN+rVV10 can give a metal moments that are too large, or that the real one lacks, and can choose the wrong order."], "caution": "Some of these results are doubtful; see the notes after them.", "values": {"magnetic_order": "antiferromagnetic", "kind_of_order_is_decided_in_this_method": true, "net_moment_μB_per_formula_unit": 0.0, "site_moments_μB": {"Np": [3.08, -3.08], "Se1": [0.05, -0.05], "Se2": [0.06, -0.06]}, "with_spin_orbit": {"sizes_of_spin_moments_μB": {"Np": 2.9}}, "without_it_on_the_same_k_points": {"sizes_of_spin_moments_μB": {"Np": 3.08}}, "list_of_orders": [{"order": "the ground state's order (spins opposed in 2/3 of the Np–Np pairs at 7.37 Å and none at 7.86 Å)", "energy_meV_per_magnetic_atom": -16.0}, {"order": "spins opposed in 2/3 of the Np–Np pairs at 7.37 Å and all at 7.86 Å", "energy_meV_per_magnetic_atom": -13.9}, {"order": "spins opposed in none of the Np–Np pairs at 7.37 Å and all at 7.86 Å", "energy_meV_per_magnetic_atom": -0.1}, {"order": "parallel spins", "energy_meV_per_magnetic_atom": 0}]}, "structure": {"cell": {"a": 7.373, "b": 12.769, "c": 7.857, "beta": 108.15}, "sites": [["K", "2a", 0, 0, 0], ["K", "4g", 0, 0.3281, 0], ["Np", "2d", 0, 0.5, 0.5], ["Sn", "4h", 0, 0.1658, 0.5], ["Se", "4i", 0.2471, 0, 0.7075], ["Se", "8j", 0.2296, 0.3388, 0.7059]], "relaxed_in": "r²SCAN+rVV10", "starting_structure": "a calculated one from the Alexandria database"}, "ground_state": {"method": "r²SCAN+rVV10", "program": "dft", "energy_above_hull_meV_per_atom": 26}, "notes_on_the_results": {"notes": ["By their coarse meshes of k-points, the list's energies can be several meV off.", "Spins are opposed in 2/3 of the Np–Np pairs at 7.37 Å and in none at 7.86 Å. The spins form alternating (010) layers, 6.4 Å apart. With its spins parallel, the net moment is 2.70 μB per formula unit, which counts the spin outside the spheres too.", "This is the lowest state found from six collinear starts. The list's distances and energies, per Np, are from rougher runs with fewer k-points, on the structure relaxed from parallel spins. With the full k-points, and relaxed only where that promised a gain, this state lies 12.4 meV per Np below parallel spins. Relaxing this order promised next to no gain, so its structure is the one to which the parallel start relaxed.", "The ground state's Fermi level lies about 0.4 eV below a gap of about 0.4 eV, with 2 holes between them for every 24 atoms. r²SCAN puts the filled 5f levels of neptunium too high and the empty ones too low, which can close a gap."]}}